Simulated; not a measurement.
{"material": "amorphous SiO₂/largely crystalline HfO₂ with an oxide layer of 50% Tb and 50% Tm", "family": "dipole layers between amorphous silica and largely crystalline hafnia", "design": {"dopant": "Tb", "codopant": "Tm", "share": 50}, "added_cations_1e14_per_cm2": {"Tb": 3.63, "Tm": 3.63}, "method": "Learned potentials made this structure. NEP89 quenched the two films, and PET-MAD relaxed them, and then, with every mass set to 25 u, melted the middle of the stack at 5000 K, held it at 3200 K for 4.5 ps, cooled it to 1400 K in 9 ps and then to 100 K, and relaxed it. r²SCAN in our DFT code at 500 eV (PAW, Γ point, dipole correction) then relaxed it for up to 12 steps, towards 0.12 eV/Å. Atoms tagged 0 stayed where the potentials put them, and those tagged 2 moved as one body. The undoped stacks' and crystalline oxides' values were calculated beforehand in our DFT code, with the same PAW files. A threshold shift is the vacuum step of a blank, which is the same stack with a layer of HfO₂, less this stack's. The learned potential is poor for open 4f shells, so it melted Y in place of Tb, and only the DFT relaxation tells the two apart. There Tb is trivalent, with its 4f electrons held in the core, so their levels are left out of the gap. The learned potential is poor for open 4f shells, so it melted Lu in place of Tm, and only the DFT relaxation tells the two apart. There Tm is trivalent, with its 4f electrons held in the core, so their levels are left out of the gap.", "check_against_measurements": "This method missed its check: for six elements, differences between mean shifts were 0.32 V off, where 0.25 was allowed and predicting no change gives 0.44. That supports a large change's direction, and not its size. The other quantities are unchecked. No measured shift was compared for Tb. No measured shift was compared for Tm.", "limits": "There is no silicon channel, gate metal or fixed charge, and the layer was put at the interface by hand. The potentials have no explicit long-range electrostatics. PET-MAD's energies favour large dipoles more than r²SCAN's do, so it probably exaggerates differences between layers. The slab's free faces can set its gap. The melt's height is fixed by an assumed volume for each oxide, which the added thickness mostly repeats.", "note": "This is one small glass. Its step scatters from glass to glass by 0.6 to 1.2 V, depending on the layer, so only the mean of many is a prediction. A state's shares are as our DFT code divides it among the atoms, and another division would give other shares.", "caution": "Some of these results are doubtful; see the notes after them.", "zero_of_the_shifts": "The blank only adds HfO₂ to HfO₂, which should shift nothing, yet its vacuum step lies 0.26 ± 0.05 V from that of the stack with no layer, for an unknown cause. So the zero of these shifts is unsure by about that much, and those from the blank were mostly more negative than the measured ones.", "threshold_shift_of_all_cells_V": {"mean": -0.295, "standard_error": 0.077, "cells": 128, "mean_from_the_stack_with_no_layer": -0.03}, "r2SCAN": {"vacuum_step_hafnia_less_silica_eV": -1.538, "slab_gap_eV": 4.075, "highest_filled_state_shares": {"Si": 0.01, "O": 0.96, "Hf": 0.01, "Tb": 0.01, "Tm": 0.01}, "lowest_empty_state_shares": {"Si": 0.0, "O": 0.4, "Hf": 0.6, "Tb": 0.0, "Tm": 0.0}, "threshold_shift_V": -0.063, "largest_force_left_eV_per_angstrom": 0.088, "dopants": {"Tb": {"effective_coordination_number": 5.84, "oxygen_bond_angstrom": 2.294, "share_of_its_oxygens_on_Si": 0.48, "share_of_its_oxygens_on_Hf": 0.62}, "Tm": {"effective_coordination_number": 5.24, "oxygen_bond_angstrom": 2.205, "share_of_its_oxygens_on_Si": 0.33, "share_of_its_oxygens_on_Hf": 0.61}}, "Si_O_Si_bridges": 42, "oxygens_on_one_Si": 13, "O_O_bonds": 0}, "structure_from_the_learned_potentials": {"cell_angstrom": [10.5, 10.5, 29.0], "elements": "Si Si Si Si O Si O O O O O O O O Si O Si O O O O Si Si O Si O Si Si O Si O Si O O Si O O Si Si O Si O O O Si O Si O O O O O O O O Si O O O Si O O O O O O Si O O O Si O O O O Hf Hf Hf O O Hf O Hf O Hf O O Hf O O Hf Hf O O Hf Hf O O Hf Hf O O O O Hf O O Hf O Hf O O Hf O O O O O O O Hf O O O O Hf Hf O O O O O Hf Hf O O O O O O O O Hf Hf O O O Tb Tm O O O Tm O Tm O O Tb O Tm Tb Tb O O", "tags": "10110101010010101001100110010000001010010001110011011111001011010101111012222222211112211112212111111122111221212121221211121121221112221212222211111111111111111111", "positions_angstrom": [[5.335, 1.082, 11.158], [0.029, 0.477, 6.318], [2.843, 1.174, 12.816], [1.287, 1.241, 9.993], [0.359, 4.674, 5.679], [9.437, 2.921, 11.17], [9.82, 3.483, 7.701], [9.071, 1.486, 11.832], [0.684, 6.24, 7.888], [6.746, 0.458, 11.695], [0.181, 1.954, 5.666], [3.672, 9.9, 7.97], [9.496, 2.682, 17.735], [10.15, 7.222, 5.69], [4.611, 3.794, 9.624], [7.643, 7.976, 5.768], [10.386, 6.109, 9.282], [6.54, 6.491, 7.566], [8.519, 3.264, 5.398], [4.784, 10.436, 10.184], [0.243, 7.508, 10.108], [5.299, 6.483, 8.578], [2.772, 0.63, 7.369], [1.996, 4.578, 12.5], [8.326, 0.123, 11.425], [7.267, 3.893, 7.62], [9.726, 9.904, 8.839], [2.064, 4.935, 10.97], [4.418, 3.445, 8.069], [9.18, 8.419, 6.194], [9.658, 9.838, 5.519], [4.358, 3.107, 6.499], [4.987, 6.878, 5.487], [2.139, 1.494, 8.597], [9.118, 4.404, 13.954], [1.559, 10.446, 6.526], [1.5, 8.218, 12.426], [0.732, 6.16, 6.258], [6.57, 6.749, 5.978], [5.097, 7.96, 9.261], [3.713, 6.039, 6.15], [9.44, 8.628, 7.813], [3.912, 6.239, 7.754], [5.355, 2.55, 10.428], [4.073, 9.226, 9.387], [2.61, 6.454, 10.773], [8.556, 4.02, 8.575], [9.779, 0.637, 7.763], [4.455, 1.156, 12.537], [9.184, 2.961, 14.621], [2.232, 6.563, 5.757], [0.325, 2.481, 10.389], [5.417, 5.237, 9.65], [8.817, 9.549, 12.537], [8.387, 3.221, 9.956], [2.236, 7.0, 16.77], [7.074, 5.351, 5.327], [8.817, 5.601, 8.898], [9.223, 4.077, 12.299], [9.993, 3.36, 6.09], [0.596, 4.967, 10.2], [2.183, 1.089, 11.346], [3.708, 4.437, 5.802], [0.515, 10.295, 9.779], [3.584, 1.677, 6.41], [7.984, 5.392, 14.719], [7.146, 3.866, 5.996], [3.128, 3.947, 10.234], [2.701, 8.856, 10.139], [8.494, 10.063, 9.9], [1.71, 7.804, 10.89], [5.812, 2.971, 5.765], [5.481, 2.859, 18.636], [0.695, 6.494, 23.62], [7.698, 6.493, 23.613], [4.198, 10.374, 22.142], [5.947, 2.539, 23.243], [7.697, 10.376, 22.144], [5.947, 4.01, 21.85], [9.45, 6.538, 21.657], [9.446, 2.538, 23.249], [7.779, 2.464, 19.674], [5.724, 1.146, 16.218], [1.371, 2.998, 16.316], [2.232, 1.459, 19.539], [5.949, 6.537, 21.657], [9.448, 4.01, 21.859], [7.596, 3.757, 18.164], [4.328, 7.893, 19.561], [2.014, 7.95, 18.137], [6.033, 1.259, 19.614], [7.698, 5.124, 22.14], [7.693, 3.686, 23.67], [8.995, 0.126, 17.81], [0.698, 5.126, 22.145], [2.255, 1.178, 15.768], [4.292, 5.362, 20.044], [5.616, 7.878, 14.23], [0.675, 3.937, 17.981], [2.709, 6.617, 19.587], [0.526, 2.675, 19.63], [7.635, 5.23, 19.908], [2.444, 1.29, 21.66], [2.446, 9.262, 21.859], [7.788, 9.072, 18.326], [2.653, 3.272, 18.618], [7.681, 10.448, 20.002], [0.695, 10.376, 22.146], [5.949, 1.287, 21.66], [5.94, 6.61, 19.416], [2.444, 6.541, 21.662], [9.316, 7.765, 17.943], [4.197, 5.125, 22.141], [9.223, 5.128, 17.849], [4.199, 6.491, 23.615], [5.991, 0.053, 17.907], [9.446, 9.261, 21.854], [4.198, 3.684, 23.668], [4.134, 0.405, 19.926], [5.948, 9.259, 21.853], [9.485, 1.283, 19.422], [7.633, 7.761, 19.863], [6.323, 7.816, 17.585], [0.697, 1.244, 23.62], [3.803, 7.582, 16.329], [9.273, 6.456, 19.455], [2.447, 2.538, 23.246], [0.678, 0.166, 20.023], [7.696, 8.935, 23.67], [0.694, 8.936, 23.671], [7.095, 2.572, 16.607], [10.454, 5.277, 14.343], [4.191, 4.012, 17.477], [2.446, 7.789, 23.247], [4.198, 8.933, 23.669], [0.698, 3.687, 23.673], [4.108, 2.361, 16.257], [7.698, 1.244, 23.619], [0.725, 5.64, 19.756], [4.196, 1.242, 23.614], [2.447, 4.011, 21.857], [9.447, 1.29, 21.663], [5.948, 7.787, 23.243], [9.446, 7.788, 23.243], [2.385, 0.538, 17.755], [1.074, 5.756, 16.67], [3.094, 5.758, 17.824], [2.006, 4.407, 14.576], [7.365, 9.065, 14.026], [2.482, 2.301, 13.924], [4.103, 4.963, 15.586], [2.411, 10.383, 13.735], [9.064, 1.436, 15.95], [9.016, 8.313, 14.998], [5.672, 6.4, 15.828], [1.571, 7.844, 15.393], [6.019, 5.204, 17.728], [0.274, 9.194, 13.965], [4.092, 10.3, 15.778], [9.604, 6.496, 15.945], [3.908, 9.349, 17.93], [3.547, 8.602, 14.377], [7.18, 0.304, 15.137], [0.422, 0.418, 15.384]]}, "structure_after_r2SCAN": {"cell_angstrom": [10.5, 10.5, 29.0], "elements": "Si Si Si Si O Si O O O O O O O O Si O Si O O O O Si Si O Si O Si Si O Si O Si O O Si O O Si Si O Si O O O Si O Si O O O O O O O O Si O O O Si O O O O O O Si O O O Si O O O O Hf Hf Hf O O Hf O Hf O Hf O O Hf O O Hf Hf O O Hf Hf O O Hf Hf O O O O Hf O O Hf O Hf O O Hf O O O O O O O Hf O O O O Hf Hf O O O O O Hf Hf O O O O O O O O Hf Hf O O O Tb Tm O O O Tm O Tm O O Tb O Tm Tb Tb O O", "tags": "10110101010010101001100110010000001010010001110011011111001011010101111012222222211112211112212111111122111221212121221211121121221112221212222211111111111111111111", "positions_angstrom": [[5.336, 1.059, 11.146], [0.029, 0.477, 6.318], [2.822, 0.956, 12.7], [1.281, 1.201, 9.956], [0.359, 4.674, 5.679], [9.38, 2.76, 11.088], [9.82, 3.483, 7.701], [9.126, 1.305, 11.748], [0.684, 6.24, 7.888], [6.744, 0.425, 11.654], [0.181, 1.954, 5.666], [3.672, 9.9, 7.97], [9.3, 2.17, 17.466], [10.15, 7.222, 5.69], [4.622, 3.769, 9.625], [7.643, 7.976, 5.768], [10.391, 6.073, 9.272], [6.54, 6.491, 7.566], [8.519, 3.264, 5.398], [4.788, 10.41, 10.176], [0.253, 7.463, 10.103], [5.299, 6.483, 8.578], [2.772, 0.63, 7.369], [2.026, 4.701, 12.455], [8.286, 0.001, 11.366], [7.267, 3.893, 7.62], [9.726, 9.904, 8.839], [2.08, 4.889, 10.894], [4.418, 3.445, 8.069], [9.18, 8.419, 6.194], [9.658, 9.838, 5.519], [4.358, 3.107, 6.499], [4.987, 6.878, 5.487], [2.139, 1.494, 8.597], [8.831, 4.048, 13.824], [1.559, 10.446, 6.526], [1.613, 7.932, 12.366], [0.732, 6.16, 6.258], [6.57, 6.749, 5.978], [5.116, 7.958, 9.267], [3.713, 6.039, 6.15], [9.44, 8.628, 7.813], [3.912, 6.239, 7.754], [5.376, 2.528, 10.426], [4.081, 9.216, 9.372], [2.66, 6.365, 10.525], [8.556, 4.02, 8.575], [9.779, 0.637, 7.763], [4.448, 1.073, 12.522], [8.767, 2.567, 14.383], [2.232, 6.563, 5.757], [0.331, 2.432, 10.385], [5.409, 5.227, 9.652], [8.738, 9.317, 12.369], [8.366, 3.087, 9.861], [2.053, 6.529, 16.516], [7.074, 5.351, 5.327], [8.817, 5.601, 8.898], [9.017, 3.903, 12.17], [9.993, 3.36, 6.09], [0.592, 4.91, 10.166], [2.255, 0.979, 11.212], [3.708, 4.437, 5.802], [0.506, 10.254, 9.772], [3.584, 1.677, 6.41], [7.708, 5.061, 14.566], [7.146, 3.866, 5.996], [3.135, 3.843, 10.244], [2.713, 8.822, 10.122], [8.44, 10.02, 9.821], [1.766, 7.688, 10.788], [5.812, 2.971, 5.765], [5.31, 2.39, 18.468], [0.512, 5.881, 23.299], [7.516, 5.88, 23.292], [4.015, 9.762, 21.821], [5.764, 1.926, 22.922], [7.515, 9.763, 21.823], [5.765, 3.397, 21.529], [9.267, 5.925, 21.336], [9.264, 1.926, 22.928], [7.61, 1.884, 19.393], [5.532, 0.588, 15.873], [1.189, 2.534, 16.098], [2.054, 0.896, 19.234], [5.766, 5.924, 21.336], [9.265, 3.397, 21.537], [7.421, 3.217, 17.911], [4.174, 7.334, 19.283], [1.854, 7.445, 17.896], [5.853, 0.721, 19.298], [7.515, 4.511, 21.818], [7.511, 3.074, 23.349], [8.788, -0.403, 17.482], [0.515, 4.513, 21.824], [2.1, 0.753, 15.531], [4.116, 4.784, 19.72], [5.423, 7.404, 13.931], [0.484, 3.418, 17.762], [2.551, 6.08, 19.294], [0.341, 2.094, 19.35], [7.462, 4.659, 19.624], [2.261, 0.677, 21.339], [2.264, 8.65, 21.538], [7.593, 8.542, 18.029], [2.475, 2.737, 18.377], [7.498, 9.867, 19.688], [0.513, 9.764, 21.824], [5.766, 0.674, 21.338], [5.758, 6.051, 19.11], [2.261, 5.928, 21.34], [9.174, 7.28, 17.707], [4.015, 4.512, 21.82], [9.033, 4.631, 17.565], [4.016, 5.878, 23.294], [5.825, -0.458, 17.585], [9.264, 8.648, 21.532], [4.016, 3.071, 23.347], [3.956, -0.171, 19.599], [5.766, 8.646, 21.532], [9.306, 0.714, 19.113], [7.438, 7.197, 19.553], [6.131, 7.31, 17.264], [0.514, 0.631, 23.299], [3.588, 7.048, 15.995], [9.086, 5.914, 19.17], [2.264, 1.925, 22.924], [0.495, -0.42, 19.705], [7.513, 8.322, 23.349], [0.511, 8.323, 23.35], [6.863, 2.008, 16.398], [10.211, 4.797, 14.246], [4.037, 3.501, 17.259], [2.263, 7.176, 22.926], [4.015, 8.32, 23.348], [0.515, 3.074, 23.352], [3.936, 1.828, 16.057], [7.515, 0.631, 23.298], [0.543, 5.056, 19.454], [4.014, 0.629, 23.293], [2.265, 3.398, 21.535], [9.264, 0.677, 21.342], [5.765, 7.174, 22.922], [9.264, 7.175, 22.922], [2.198, -0.002, 17.45], [0.912, 5.284, 16.454], [2.95, 5.256, 17.536], [1.848, 4.081, 14.457], [7.2, 8.553, 13.694], [2.292, 2.047, 13.748], [4.007, 4.413, 15.36], [2.393, 10.128, 13.545], [8.833, 0.967, 15.665], [8.841, 7.867, 14.711], [5.57, 5.851, 15.493], [1.301, 7.382, 15.194], [5.874, 4.687, 17.444], [0.109, 8.812, 13.781], [3.947, 9.768, 15.514], [9.473, 6.119, 15.77], [3.765, 8.812, 17.626], [3.347, 8.108, 14.051], [7.022, -0.209, 14.817], [0.246, 0.026, 15.106]]}, "notes_on_the_results": {"known_limit": "Where our DFT code holds a lanthanide's 4f shell in the core, it uses pslibrary's PAW files with an added f projector. That projector was set by agreement with VASP, so a repeat in VASP isn't wholly independent. "}, "run_times": ["melt and quench of 2 cells with the learned potential PET-MAD, 64 runs (164 atoms): 1,967 to 5,433 s each on 4 vCPUs (AMD EPYC, Intel Xeon).", "r²SCAN relaxation in our DFT code, 128 runs (164 atoms): 155 to 978 s each on 16 vCPUs (AMD EPYC, Intel Xeon).", "HSE06 single point in our DFT code, 4 runs (164 atoms): 608 to 1,750 s each on 16 vCPUs (AMD EPYC, Intel Xeon)."]}